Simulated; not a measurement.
{"formula": "Sr2NiRhO6", "space_group": "I4/m", "property": "band gap and magnetic moments under pressure", "method": {"name": "r²SCAN+U (U = 2.4 eV on Ni), from cells of slightly less and more volume with the shape and atoms relaxed, at 0 K", "program": "dft", "known_error": "In our tests of r²SCAN on nine mostly stiff crystals without moments, the gap's dE/d ln V was on average 1.0 eV from the measured one and its dE/dP 7 meV per GPa, though a soft crystal's error per GPa can be many times that, and those tests say nothing of a magnet's slopes."}, "notes": ["The remaining notes are on the crystal's structure and ground state.", "r²SCAN+U can choose the wrong magnetic order, or give one to a crystal that really has none."], "caution": "The crystal's structure or ground state is in some doubt; see the notes after the results.", "structure": {"cell": {"a": 5.5, "c": 7.932}, "sites": [["Sr", "4d", 0, 0.5, 0.25], ["Ni", "2a", 0, 0, 0], ["Rh", "2b", 0, 0, 0.5], ["O", "4e", 0, 0, 0.257], ["O", "8h", 0.2156, 0.2962, 0]], "relaxed_in": "r²SCAN+U (U = 2.4 eV on Ni)", "starting_structure": "a calculated one from the Alexandria database"}, "values": {"gap_slope_with_pressure_meV_per_GPa": -9.9, "gap_slope_with_log_volume_eV": 1.47, "least_direct_gap_slope_with_log_volume_eV": 1.51, "log_moment_slope_with_log_volume": 0.23, "hydrostatic_bulk_modulus_GPa": 148}, "ground_state": {"method": "r²SCAN+U", "program": "dft", "energy_above_hull_meV_per_atom": 0, "band_gap_eV": 0.6, "magnetic_order": "antiferromagnetic"}, "notes_on_the_results": {"notes": ["With 2% less and more volume (steps of 0.02 in ln V), and the shape and atoms relaxed, in the same magnetic order, the pressure changes by +3.09 and −2.81 GPa, which is a bulk modulus of 148 GPa. Each 1% of volume changes a by 0.35% and c by 0.29%.", "The r²SCAN+U gap changes by −32 meV when squeezed and by +27 meV when stretched, so dE/d ln V is 1.47 eV and dE/dP is −9.9 meV per GPa.", "The least direct gap changes by −33 meV when squeezed and by +28 meV when stretched, so its dE/d ln V is 1.51 eV and its dE/dP is −10.2 meV per GPa.", "The integral of the spin density's size, which is 0.47 μB per atom, changes by −0.49% when squeezed and by +0.45% when stretched, so d ln m/d ln V is 0.23.", "The remaining notes are on the crystal's structure and ground state.", "In its magnetic order, a distortion shifts atoms by up to 0.04 Å, which is averaged out in the structure that is given.", "The crystal has moments on Rh, which has no U, and in our tests on such compounds the gap in r²SCAN+U was typically a third of HSE06's.", "The ground state leaves out spin–orbit coupling, which is strong on Rh, and can change or remove the moments, and with them the order and any gap."]}, "run_times": {"this_property": ["r²SCAN+U relaxation in a fixed cell, 7 runs (40 atoms, 90 k-points, spin-polarised): from 57 s (1 step) to 3.9 min (6 steps) on 16 vCPUs, summing to 14 min.", "r²SCAN+U single point with band energies, 3 runs (40 atoms, 90 k-points, bands at 67 k-points, spin-polarised): 66 to 82 s each on 16 vCPUs (AMD EPYC), summing to 3.7 min.", "Together these used 4.8 vCPU-hours."]}}